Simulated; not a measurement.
{"formula": "Fr2YInCl6", "space_group": "Fm-3m", "property": "spin–orbit splittings at the band edges", "method": {"name": "r²SCAN with spin–orbit coupling", "program": "dft", "known_error": "In our tests on 11 semiconductors with no atom heavier than tellurium, r²SCAN's split-off energies were typically 5% under the measured ones (in Carrier and Wei, arXiv:cond-mat/0403409), while its gaps are usually too narrow, and its spin splittings have had only one test against measurement (Sakano et al., arXiv:1205.3005)."}, "notes": ["The bands, and so the gap, were made self-consistent with spin–orbit coupling, with no atom moved.", "The crystal has an inversion, which with time reversal keeps every level twofold, so no band's spins are split.", "The remaining notes are on the crystal's structure and ground state.", "Nearly all the compounds of Fr from which the hull is built are copies of like elements' compounds, so a missing competing phase is likelier than usual.", "The gap of a halide in r²SCAN+rVV10 is typically 25 to 35% too narrow, by our tests."], "structure": {"cell": {"a": 11.22}, "sites": [["Fr", "8c", 0.25, 0.25, 0.25], ["Y", "4a", 0, 0, 0], ["In", "4b", 0.5, 0.5, 0.5], ["Cl", "24e", 0.2333, 0, 0]], "relaxed_in": "r²SCAN+rVV10", "starting_structure": "a guess, made by putting other elements into another crystal's structure, with its cell estimated from like compounds, by learned potentials and a fit to DFT's volumes"}, "values": {"r²SCAN_gap_without_the_coupling_eV": 3.42, "r²SCAN_gap_with_the_coupling_eV": 3.4, "valence_top_at": "L", "conduction_bottom_at": "L", "valence_spin_splitting_meV": 0, "valence_spin_splitting_coefficient_α_eV_Å": 0, "conduction_spin_splitting_meV": 0, "conduction_spin_splitting_coefficient_α_eV_Å": 0}, "ground_state": {"method": "r²SCAN+rVV10", "program": "dft", "energy_above_hull_meV_per_atom": 38, "magnetic_order": "none"}, "notes_on_the_results": {"notes": ["Without the coupling, the conduction edge at L has three levels within 261 meV. With it, the second pair of levels there lies 259 meV higher than the first, and the third 303 meV higher. The closest fit to one threefold level has a split-off energy of 86 meV. That doesn't count as a value, since unrelated levels can fit an energy so far under their spread by chance.", "Without the coupling, the valence edge isn't a threefold level that lies clear of the other bands, so it gets no split-off energy."]}, "run_times": {"this_property": ["r²SCAN single point, 2 runs (10 atoms): 8 s (3×3×3 k-mesh) and 13 s (5×5×5 k-mesh) on 4 vCPUs (Intel Xeon).", "r²SCAN single point with band energies, 2 runs (10 atoms, 3×3×3 k-mesh): 9 s (bands at 3 k-points) and 17 s (bands at 21 k-points) on 4 vCPUs (Intel Xeon).", "r²SCAN+SOC single point with band energies (10 atoms, 3×3×3 k-mesh, with a search for the band edges over many further k-points): 56 s on 16 vCPUs (Intel Xeon).", "Together these used 18 vCPU-minutes."]}}